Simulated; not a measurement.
{"formula": "Na2Mn(SeO4)2·2H2O", "space_group": "P2_1/c", "property": "a calculation that gave no result", "of": {"calculation": "magnetocrystalline anisotropy", "settings": {"functional": "r2SCAN", "self-consistent": false}}, "method": {"name": "magnetocrystalline anisotropy, for the crystal as relaxed in r²SCAN+U (U = 1.7 eV on Mn)", "program": "dft"}, "notes": ["The remaining notes are on the crystal's structure and ground state.", "In our tests on oxides of divalent Mn or Ni, the gap in r²SCAN with a U was mostly too narrow, by up to 1.8 eV.", "r²SCAN+U can choose the wrong magnetic order, or give one to a crystal that really has none."], "structure": {"cell": {"a": 5.861, "b": 13.244, "c": 5.719, "beta": 106}, "sites": [["Na", "4e", 0.4267, 0.1234, 0.7658], ["Mn", "2a", 0, 0, 0], ["H", "4e", 0.0978, 0.2048, 0.0004], ["H", "4e", 0.3058, 0.154, 0.1915], ["Se", "4e", 0.2283, 0.6186, 0.067], ["O", "4e", 0.0316, 0.1729, 0.4969], ["O", "4e", 0.1883, 0.1411, 0.0346], ["O", "4e", 0.2413, 0.5392, 0.8462], ["O", "4e", 0.2773, 0.5539, 0.3248], ["O", "4e", 0.4458, 0.6995, 0.0855]], "relaxed_in": "r²SCAN+U (U = 1.7 eV on Mn)", "starting_structure": "a measured one from the Crystallography Open Database"}, "ground_state": {"method": "r²SCAN+U", "program": "dft", "energy_above_hull_meV_per_atom": 1, "magnetic_order": "antiferromagnetic"}, "notes_on_the_results": {"notes": ["The anisotropy is not settled, since the spins' response to spin–orbit coupling comes out unstable. An unstable response may be the method's fault, or the calculated collinear order may be no minimum."]}, "run_times": {"this_calculation": ["r²SCAN single point with force-theorem magnetic anisotropy, stopped by an error, 3 runs (76 atoms, 12 k-points, spin-polarised): 8.3 to 13 min each on 16 vCPUs (AMD EPYC), summing to 31 min."]}}